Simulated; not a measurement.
{"formula": "Mn2Ni3Ga", "space_group": "P-3m1", "property": "relaxed structure and formation energy", "method": {"name": "r²SCAN", "program": "dft", "known_error": "On magnetic metals in our tests, it missed measured formation enthalpies by 0.08 eV per atom and volumes by 2% on average. Its competing phases and elements may have used any of our builds. Put on one zero, their energies agreed within 0.13 meV per atom in nine of ten, but about one magnetic run in fifty ended in another state."}, "notes": ["A learned potential took the relaxation's first steps, and DFT finished it. No distortion of lower symmetry was looked for, except any that an order of spins or orbitals brings, so the crystal may be unstable against one.", "The hull is built from a list of measured and predicted phases of these elements, in the same method. Most of those were relaxed by a learned potential and then loosely by DFT, which in a few left the potential's cell as it was.", "In our tests the cohesive energies of 22 transition metals missed by 0.4 eV per atom on average, and a compound carries its elements' errors in proportion.", "The states at the Fermi level are averaged over about 0.1 eV.", "A label such as Mn1 counts that element's sites, in the structure's order.", "The formation energy is relative to antiferromagnetic δ-Mn (lower in r²SCAN than its usual form), ferromagnetic fcc Ni and α-Ga.", "Our list of phases has no other structure of this formula, so none was compared.", "r²SCAN can give a metal moments that are too large, or that the real one lacks, and can choose the wrong order.", "r²SCAN's large moments on Mn made several metals' volumes over 5% too large in our tests."], "structure": {"cell": {"a": 4.091, "c": 10.052}, "sites": [["Mn", "1a", 0, 0, 0], ["Mn", "1b", 0, 0, 0.5], ["Mn", "2d", "1/3", "2/3", 0.1684], ["Ni", "2c", 0, 0, 0.2506], ["Ni", "2d", "1/3", "2/3", 0.4179], ["Ni", "2d", "1/3", "2/3", 0.9169], ["Ga", "2d", "1/3", "2/3", 0.6657]], "relaxed_in": "r²SCAN", "before_relaxation": {"source": "a calculated one from the Alexandria database", "space_group": "P-3m1", "cell": {"a": 4.107, "c": 10.089}, "sites": [["Mn", "1a", 0, 0, 0], ["Mn", "1b", 0, 0, 0.5], ["Mn", "2d", "1/3", "2/3", 0.1675], ["Ni", "2c", 0, 0, 0.2499], ["Ni", "2d", "1/3", "2/3", 0.4178], ["Ni", "2d", "1/3", "2/3", 0.9181], ["Ga", "2d", "1/3", "2/3", 0.6664]]}}, "values": {"formation_energy_eV_per_atom": -0.342, "energy_above_hull_meV_per_atom": 16, "cohesive_energy_eV_per_atom": 4.22, "band_gap_eV": 0.0, "states_at_fermi_level_per_eV_per_atom": 0.75, "unenhanced_sommerfeld_coefficient_mJ_per_K2_per_mol_of_atoms": 1.76, "density_g_per_cm3": 8.11, "volume_Å3_per_atom": 12.14, "magnetic_order": "ferromagnetic", "kind_of_order_is_decided_in_this_method": true, "net_moment_μB_per_formula_unit": 9.6, "dimensions_of_bonding": 3, "is_polar": false, "nearest_neighbours_Å": {"Ni–Ga": 2.49, "Mn–Ni": 2.5}, "neighbours": {"Mn1": "8 Ni (6 at 2.51 and 2 at 2.52 Å) and 6 Mn at 2.91 Å", "Mn2": "8 Ni (6 at 2.50 and 2 at 2.51 Å) and 6 Ga at 2.89 Å", "Mn3": "8 Ni (3 at 2.50, 4 at 2.51 and 1 at 2.53 Å), 3 Ga at 2.89 Å and 3 Mn at 2.91 Å", "Ni1": "5 Mn (3 at 2.50, 1 at 2.51 and 1 at 2.52 Å), 3 Ga at 2.51 Å and 6 Ni at 2.90 Å", "Ni2": "4 Ga (1 at 2.49 and 3 at 2.51 Å), 4 Mn (3 at 2.50 and 1 at 2.51 Å) and 6 Ni (3 at 2.88 and 3 at 2.90 Å)", "Ni3": "7 Mn (6 at 2.51 and 1 at 2.53 Å), 1 Ga at 2.53 Å and 6 Ni (3 at 2.89 and 3 at 2.90 Å)", "Ga": "8 Ni (1 at 2.49, 6 at 2.51 and 1 at 2.53 Å) and 6 Mn at 2.89 Å"}, "lowest_mixture_of_other_formulas": [{"formula": "Ni2MnGa", "space_group": "I4/mmm", "share_of_atoms": 0.667, "formation_energy_eV_per_atom": -0.391, "structure_is_from": "the Materials Project"}, {"formula": "MnNi", "space_group": "Pm-3m", "share_of_atoms": 0.333, "formation_energy_eV_per_atom": -0.292, "structure_is_from": "the Materials Project"}], "energy_above_that_mixture_meV_per_atom": 16}, "run_times": {"relaxation_and_ground_state": ["The learned potential PET-OMat, first guess at the structure, which DFT may not use (12 atoms): 6 s on 4 vCPUs (AMD EPYC).", "r²SCAN single point, 8 runs (12 atoms, spin-polarised): from 11 s to 23 s (both of those: 400 k-points, light settings) on 4 vCPUs, summing to 2.6 min.", "r²SCAN single point, 9 runs (spin-polarised): from 10 s (12 atoms, 576 k-points, light settings) to 87 s (48 atoms, 144 k-points, light settings) on 16 vCPUs (Intel Xeon), summing to 5.2 min.", "r²SCAN relaxation, 4 runs (spin-polarised): from 9 s (12 atoms, 243 k-points, 5 steps) to 81 s (24 atoms, 144 k-points, 9 steps) on 16 vCPUs, summing to 2.4 min.", "r²SCAN single point with band energies (12 atoms, 576 k-points, bands at 206 k-points, spin-polarised): 48 s on 16 vCPUs (Intel Xeon).", "Together these used 2.4 vCPU-hours."]}}